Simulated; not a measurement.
{"formula": "Sc5ZrAl6", "space_group": "Immm", "property": "plasma frequency and Fermi velocity", "method": {"name": "r²SCAN", "program": "The DFT code and BoltzTraP2 26.3.1", "known_error": "In our tests on 28 metals, its plasma frequencies missed the measured ones by 13% in the median and were mostly too high, most of all in the magnets Fe and FeSn, at 1.7 and 2.6 times the measured."}, "notes": ["BoltzTraP2 interpolated the bands from 8410 irreducible k-points. The sums over the Fermi surface are at 300 K, without spin–orbit coupling. The plasma frequency is Drude's, unscreened. All electrons are taken to have one mean free path λ, which isn't calculated. Correlations that make electrons heavier are left out."], "structure": {"cell": {"a": 4.759, "b": 6.768, "c": 14.241}, "sites": [["Sc", "2a", 0, 0, 0], ["Sc", "4i", 0, 0, 0.3361], ["Sc", "4j", 0.5, 0, 0.1691], ["Zr", "2d", 0.5, 0, 0.5], ["Al", "4h", 0, 0.2543, 0.5], ["Al", "8l", 0, 0.2471, 0.167]], "relaxed_in": "r²SCAN", "starting_structure": "a calculated one from the Alexandria database"}, "values": {"plasma_frequency_eV": 2.82, "rms_fermi_velocity_1e5_m_per_s": 3.62, "resistivity_times_mean_free_path_1e-16_ohm_m2": 24.9, "lowest_plasma_frequency_eV": 2.42, "highest_plasma_frequency_eV": 3.05, "resistivity_times_mean_free_path_along_best_axis_1e-16_ohm_m2": 21.8, "resistivity_times_mean_free_path_along_worst_axis_1e-16_ohm_m2": 33.6}, "ground_state": {"method": "r²SCAN", "program": "dft", "energy_above_hull_meV_per_atom": 39, "magnetic_order": "none"}, "notes_on_the_results": {"notes": ["The plasma frequency is 3.05 eV along a, 2.95 along b and 2.42 along c, with a root mean square of 2.82. On their own k-mesh, these sums have 0.44 states per eV and atom at the Fermi level.", "The resistivity times λ is 21.8 × 10⁻¹⁶ Ω m² along a, 22.3 along b and 33.6 along c, with a harmonic mean of 24.9."]}, "run_times": {"this_property": ["r²SCAN single point with band energies, 16 runs (12 atoms, 192 k-points): from 8 s (bands at 65 k-points) to 42 s (bands at 1,682 k-points) on 16 vCPUs (AMD EPYC), summing to 6.3 min.", "BoltzTraP2, band interpolation and Boltzmann transport, 5 runs (12 atoms, 7 bands): from 3 s (65 irreducible k-points) to 48 s (2,800 irreducible k-points) on 4 vCPUs (AMD EPYC), summing to 64 s.", "BoltzTraP2, band interpolation and Boltzmann transport (12 atoms, 7 bands, 8,410 irreducible k-points): 5.4 min on 32 vCPUs (AMD EPYC).", "Together these used 4.6 vCPU-hours."]}}